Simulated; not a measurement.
{"formula": "Ag2PbBiF8", "space_group": "P-1", "property": "Bader charges", "method": {"name": "r²SCAN, with Bader's analysis of the density", "program": "our DFT code", "known_error": "In our tests on over 100 crystals, our DFT code's and VASP's mean charges of an element differed by 0.01 e in the median, and by about 0.3 e at most, in perchlorates, where our DFT code's match a calculation with all the electrons."}, "notes": ["A Bader charge is not an oxidation state: in a salt it's usually smaller, and in an alloy it also counts how the atoms share the space.", "Our own script averages the atoms' charges, and gives any maximum of the density on a bond between two like atoms of a non-metal or metalloid to those atoms.", "Electrons between the atoms, as in an electride, count as an atom's unless the density has a maximum there.", "The values leave out spin–orbit coupling.", "The remaining notes are on the crystal's structure and ground state.", "Without a U, r²SCAN can turn an insulating oxide or halide with moments into a metal.", "r²SCAN can give a metal moments that are too large, or that the real one lacks, and can choose the wrong order."], "structure": {"cell": {"a": 4.062, "b": 5.643, "c": 8.095, "alpha": 85.46, "beta": 90.11, "gamma": 86}, "sites": [["Ag", "2i", 0.4889, 0.494, 0.2466], ["Pb", "1a", 0, 0, 0], ["Bi", "1b", 0, 0, 0.5], ["F", "2i", 0.0386, 0.7556, 0.749], ["F", "2i", 0.0404, 0.7499, 0.2853], ["F", "2i", 0.4708, 0.2337, 0.4767], ["F", "2i", 0.4694, 0.2603, 0.9764]], "relaxed_in": "r²SCAN", "starting_structure": "a calculated one from the Alexandria database"}, "values": {"mean_charges_e": {"Ag": 1.06, "Pb": 1.64, "Bi": 2.27, "F": -0.75}, "mean_basin_volumes_Å3": {"Ag": 17.3, "Pb": 20.5, "Bi": 16.6, "F": 14.0}}, "ground_state": {"method": "r²SCAN", "program": "our DFT code", "energy_above_hull_meV_per_atom": 38, "magnetic_order": "ferromagnetic"}, "notes_on_the_results": {"notes": ["The remaining notes are on the crystal's structure and ground state.", "The ground state's Fermi level lies about 0.1 eV below a gap of about 2.9 eV, with 1 hole between them for every 12 atoms."]}, "run_times": {"this_property": ["Our DFT code, r²SCAN single point with Bader charges (12 atoms, 560 k-points, spin-polarised): 3.0 min on 16 vCPUs (Intel Xeon)."]}}